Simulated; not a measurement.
{"formula": "Ba2SrAg6", "space_group": "P6/mmm", "property": "relaxed structure and formation energy", "method": {"name": "r²SCAN", "program": "dft", "known_error": "On alloys and other crystals with few anions or none in our tests, it missed measured formation enthalpies by 0.05 eV per atom and volumes by 1.5% on average. Its competing phases and elements may have used any of our builds. Put on one zero, their energies agreed within 0.13 meV per atom in nine of ten, but about one magnetic run in fifty ended in another state."}, "notes": ["A learned potential took the relaxation's first steps, and DFT finished it. No distortion of lower symmetry was looked for, except any that an order of spins or orbitals brings, so the crystal may be unstable against one.", "The hull is built from a list of measured and predicted phases of these elements, in the same method. Most of those were relaxed by a learned potential and then loosely by DFT, which in a few left the potential's cell as it was.", "In our tests the cohesive energies of 22 transition metals missed by 0.4 eV per atom on average, and a compound carries its elements' errors in proportion.", "The states at the Fermi level are averaged over about 0.1 eV.", "The formation energy is relative to bcc Ba, fcc Sr (ferromagnetic in r²SCAN, unlike the real metal; the moments lower that metal by about 8 meV per Sr atom) and fcc Ag.", "Our list of phases has no other structure of this formula, so none was compared."], "values": {"formation_energy_eV_per_atom": -0.28, "energy_above_hull_meV_per_atom": 10, "cohesive_energy_eV_per_atom": 2.84, "band_gap_eV": 0.0, "states_at_fermi_level_per_eV_per_atom": 0.34, "unenhanced_sommerfeld_coefficient_mJ_per_K2_per_mol_of_atoms": 0.81, "density_g_per_cm3": 6.47, "volume_Å3_per_atom": 28.79, "magnetic_order": "none", "dimensions_of_bonding": 3, "is_polar": false, "nearest_neighbours_Å": {"Ag–Ag": 2.76, "Sr–Ag": 3.5, "Ba–Ag": 3.52}, "neighbours": {"Ba": "12 Ag at 3.52 Å", "Sr": "12 Ag at 3.50 Å", "Ag": "3 Ag (2 at 2.76 and 1 at 2.82 Å), 2 Sr at 3.50 Å and 4 Ba at 3.52 Å"}, "lowest_mixture_of_other_formulas": [{"formula": "BaAg2", "space_group": "P6/mmm", "share_of_atoms": 0.667, "formation_energy_eV_per_atom": -0.291, "structure_is_from": "the Materials Project"}, {"formula": "SrAg2", "space_group": "Imma", "share_of_atoms": 0.333, "formation_energy_eV_per_atom": -0.287, "structure_is_from": "the Materials Project"}], "energy_above_that_mixture_meV_per_atom": 10}, "structure": {"cell": {"a": 8.348, "c": 4.294}, "sites": [["Ba", "2c", "1/3", "2/3", 0], ["Sr", "1a", 0, 0, 0], ["Ag", "6k", 0.3309, 0, 0.5]], "relaxed_in": "r²SCAN", "before_relaxation": {"source": "a calculated one from the Alexandria database", "space_group": "P6/mmm", "cell": {"a": 8.55, "c": 4.167}, "sites": [["Ba", "2c", "1/3", "2/3", 0], ["Sr", "1a", 0, 0, 0], ["Ag", "6k", 0.33, 0, 0.5]]}}, "notes_on_the_results": {"notes": ["The BaAg₂ in the mixture lies 7 meV per atom below a measured form, which is in space group Imma (COD 2009180).", "The relaxed crystal is itself among the listed phases, one from Alexandria.", "No lower state came from starting with parallel spins."]}, "run_times": {"relaxation_and_ground_state": ["The learned potential PET-MAD, first guess at the structure, which DFT may not use (9 atoms): 12 s on 4 vCPUs (AMD EPYC).", "r²SCAN single point, 5 runs (9 atoms): from 8 s (200 k-points, light settings) to 19 s (432 k-points) on 4 vCPUs (AMD EPYC), summing to 70 s.", "r²SCAN relaxation (9 atoms, 225 k-points, 5 steps): 7 s on 16 vCPUs (AMD EPYC).", "r²SCAN single point with band energies (9 atoms, 225 k-points, bands at 98 k-points): 10 s on 16 vCPUs (AMD EPYC).", "Together these used 10 vCPU-minutes."]}}